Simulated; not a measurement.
{"formula": "Pt2AgIn2", "space_group": "P4/mbm", "property": "relaxed structure and formation energy", "method": {"name": "r²SCAN", "program": "our DFT code", "known_error": "On alloys and other crystals with few anions or none in our tests, it missed measured formation enthalpies by 0.05 eV per atom and volumes by 1.5% on average. Its competing phases and elements may have used any of our builds. Put on one zero, their energies agreed within 0.13 meV per atom in nine of ten, but about one magnetic run in fifty ended in another state."}, "notes": ["A learned potential took the relaxation's first steps, and DFT finished it. No distortion of lower symmetry was looked for, except any that an order of spins or orbitals brings, so the crystal may be unstable against one.", "The values with spin–orbit coupling rest on a further run, with no atom moved. All the others leave it out. In our tests on six compounds, our DFT code and VASP differed by 0.01 eV per atom on average in the coupling's effect on the formation energy.", "The hull is built from a list of measured and predicted phases of these elements, in the same method. Most of those were relaxed by a learned potential and then loosely by DFT, which in a few left the potential's cell as it was.", "In our tests the cohesive energies of 22 transition metals missed by 0.4 eV per atom on average, and a compound carries its elements' errors in proportion.", "The states at the Fermi level are averaged over about 0.1 eV.", "The formation energy is relative to fcc Pt, fcc Ag and tetragonal In.", "Our list of phases has no other structure of this formula, so none was compared."], "values": {"formation_energy_eV_per_atom": -0.421, "energy_above_hull_meV_per_atom": 79, "cohesive_energy_eV_per_atom": 4.23, "band_gap_eV": 0.0, "states_at_fermi_level_per_eV_per_atom": 0.3, "unenhanced_sommerfeld_coefficient_mJ_per_K2_per_mol_of_atoms": 0.72, "density_g_per_cm3": 13.04, "volume_Å3_per_atom": 18.54, "magnetic_order": "none", "formation_energy_with_spin_orbit_eV_per_atom": -0.387, "band_gap_with_spin_orbit_eV": 0.0, "states_at_fermi_level_with_spin_orbit_per_eV_per_atom": 0.31, "dimensions_of_bonding": 3, "is_polar": false, "nearest_neighbours_Å": {"Pt–In": 2.69, "Pt–Ag": 2.91}, "neighbours": {"Pt": "6 In (2 at 2.69 and 4 at 2.79 Å), 2 Ag at 2.91 Å and 1 Pt at 2.95 Å", "Ag": "4 Pt at 2.91 Å, 8 In at 3.27 Å and 2 Ag at 3.28 Å", "In": "6 Pt (2 at 2.69 and 4 at 2.79 Å), 4 Ag at 3.27 Å and 2 In at 3.28 Å"}, "lowest_mixture_of_other_formulas": [{"formula": "PtIn", "space_group": "P6_3/mmc", "share_of_atoms": 0.8, "formation_energy_eV_per_atom": -0.626, "structure_is_from": "OQMD"}, {"formula": "Ag", "share_of_atoms": 0.2}], "energy_above_that_mixture_meV_per_atom": 79}, "structure": {"cell": {"a": 7.519, "c": 3.279}, "sites": [["Pt", "4g", 0.1388, 0.6388, 0], ["Ag", "2a", 0, 0, 0], ["In", "4h", 0.3397, 0.8397, 0.5]], "relaxed_in": "r²SCAN", "before_relaxation": {"source": "a calculated one from the Alexandria database", "space_group": "P4/mbm", "cell": {"a": 7.533, "c": 3.354}, "sites": [["Pt", "4g", 0.1375, 0.6375, 0], ["Ag", "2a", 0, 0, 0], ["In", "4h", 0.3383, 0.8383, 0.5]]}}, "notes_on_the_results": {"notes": ["No lower state came from starting with parallel spins."]}, "run_times": {"relaxation_and_ground_state": ["The learned potential PET-MAD, first guess at the structure, which DFT may not use (10 atoms): 12 s on 4 vCPUs (AMD EPYC).", "Our DFT code, r²SCAN single point, 5 runs (10 atoms): from 8 s (192 k-points, light settings) to 16 s (500 k-points) on 4 vCPUs (AMD EPYC), summing to 65 s.", "Our DFT code, r²SCAN relaxation, 2 runs (10 atoms): 10 s (275 k-points, 6 steps) and 13 s (500 k-points, 5 steps) on 16 vCPUs (AMD EPYC).", "Our DFT code, r²SCAN single point with band energies (10 atoms, 252 k-points, bands at 140 k-points): 13 s on 16 vCPUs (AMD EPYC).", "Our DFT code, r²SCAN single point with density of states (10 atoms, 108 k-points, 864-point k-mesh for the density of states): 19 s on 4 vCPUs (AMD EPYC).", "Our DFT code, r²SCAN+SOC single point with density of states (10 atoms, 108 k-points, 864-point k-mesh for the density of states): 26 s on 16 vCPUs (AMD EPYC).", "Together these used 23 vCPU-minutes."]}}